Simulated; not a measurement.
{"formula": "La(OH)3", "space_group": "P6_3/m", "property": "band gap", "method": {"name": "HSE06, without phonons or spin–orbit coupling, but for the values that name the coupling", "program": "dft", "known_error": "In our tests on crystals other than halides to which it gave 4 to 6 eV, HSE06 missed 14 measured band gaps by 0.4 eV on average, nearly always too narrow, and 28 edges of absorption by as much, either way."}, "structure": {"cell": {"a": 6.552, "c": 3.84}, "sites": [["La", "2c", "1/3", "2/3", 0.25], ["O", "6h", 0.3913, 0.082, 0.25], ["H", "6h", 0.2762, 0.1324, 0.25]], "relaxed_in": "r²SCAN", "starting_structure": "a calculated one from the Materials Project"}, "values": {"band_gap_eV": 5.41, "gap_type": "direct", "valence_top_at": "Γ", "conduction_bottom_at": "Γ", "least_direct_gap_eV": 5.41, "band_gap_with_spin_orbit_eV": 5.4}, "ground_state": {"method": "r²SCAN", "program": "dft", "energy_above_hull_meV_per_atom": 0, "band_gap_eV": 4.29, "magnetic_order": "none"}, "notes_on_the_results": {"notes": ["The gap with spin–orbit coupling is HSE06's, less the 0.01 eV that the coupling takes from the gap in r²SCAN on this structure.", "The remaining notes are on the crystal's structure and ground state.", "The crystal's relaxation began in space group P1 with 14 atoms in the primitive cell, and ended within 0.03 Å of the higher symmetry of space group P6_3/m."]}, "run_times": {"this_property": ["HSE06 single point with band energies (14 atoms, 45 k-points, bands at 3 k-points): 25 s on 16 vCPUs (Intel Xeon).", "r²SCAN+SOC single point with band energies (14 atoms, 72 k-points, with a search for the band edges over many further k-points): 25 s on 16 vCPUs (Intel Xeon).", "Together these used 13 vCPU-minutes.", "Of these, the runs added for a study of the band edges with spin–orbit coupling (methods run: r²SCAN+SOC) used 6.7 vCPU-minutes.", "A calculation may also rest on runs that weren't added for it."]}}